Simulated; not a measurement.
{"formula": "Fe5B2P", "space_group": "I4/mcm", "property": "surface energy and work function", "of": {"face": "(1 0 1)", "terminations": ["P, with Fe at 0.29 Å beneath it as cut", "Fe, with B at 0.36 Å beneath it as cut"]}, "method": {"name": "r²SCAN on a slab", "program": "dft", "known_error": "In our r²SCAN tests on four faces of Fe and Ni, work functions were 0.25 to 1.0 eV too low, and Fe's mean surface energy matched measurement; other magnets' are untested."}, "notes": ["The slab was started in the crystal's magnetic order, and no other was tried at the face.", "The surface stress is rough: in our test on one face of a metal, it went from 0.8 to 1.9 N/m with the mesh and the thickness.", "The moments are sizes, for each element's outermost atoms, however deep those lie. Each is within a sphere whose radius is about 0.4 of its atom's shortest bond, so a change in that bond at the face changes the value by that alone.", "The slab's two sides differ, so its energy and stress are their means, and any pair of numbers is in the order of the terminations.", "The slab is bare and stoichiometric. A learned potential (PET-OMat) chose its cut and starting positions, from which r²SCAN relaxed it, with its middle held. A reconstruction may have been missed, and no other thickness was tried.", "The remaining notes are on the crystal's structure and ground state.", "r²SCAN can give a metal moments that are too large, or that the real one lacks, and can choose the wrong order."], "values": {"mean_surface_energy_J_per_m2": 2.42, "work_function_eV": [4.86, 4.42], "mean_tensile_surface_stress_averaged_over_directions_N_per_m": 2.5, "outer_atoms_move_out_from_slab_middle_A": [{"P": 0.02}, {"Fe": -0.12}], "moment_within_spheres_of_topmost_atoms_μB": [{"Fe": 2.7}, {"Fe": 2.84}], "their_moment_within_spheres_in_the_crystal_μB": [{"Fe": 2.22}, {"Fe": 2.22}]}, "structure": {"cell": {"a": 5.491, "c": 10.279}, "sites": [["Fe", "4c", 0, 0, 0], ["Fe", "16l", 0.1705, 0.6705, 0.1389], ["B", "8h", 0.3837, 0.8837, 0], ["P", "4a", 0, 0, 0.25]], "relaxed_in": "r²SCAN", "starting_structure": "a measured one from the Crystallography Open Database", "slab": {"atoms": 48, "thickness_A": 14.5, "surface_cell": {"a": 5.49, "b": 6.44, "gamma": 115.2}}}, "ground_state": {"method": "r²SCAN", "program": "dft", "energy_above_hull_meV_per_atom": 0, "magnetic_order": "ferromagnetic"}, "notes_on_the_results": {"notes": ["The cut breaks 37.5 Fe–Fe (2.49 to 2.88 Å), 25.0 Fe–B (2.15 to 2.20 Å) and 15.6 Fe–P (2.34 to 2.57 Å) bonds per nm², for the two new faces together.", "Another cut of this face gives 2.41 J/m²."]}, "run_times": {"this_property": ["The learned potential PET-OMat, first guess at the structure, which DFT may not use (16 atoms): 12 s on 4 vCPUs (AMD EPYC).", "The learned potential PET-OMat, screening and relaxations of candidate slabs, 3 runs (at most 96 atoms): from 55 s (1 face) to 2.9 min (13 faces) on 16 vCPUs, summing to 5.3 min.", "r²SCAN relaxation in a fixed cell (32 atoms, 49 k-points, spin-polarised, cell with vacuum, 5 steps): 77 s on 4 vCPUs (AMD EPYC 9R45).", "r²SCAN relaxation in a fixed cell (32 atoms, 49 k-points, spin-polarised, cell with vacuum, 5 steps): 31 s on 16 vCPUs (AMD EPYC).", "r²SCAN single point, 3 runs (spin-polarised): from 70 s (32 atoms, 100 k-points, cell with vacuum) to 86 s (16 atoms, 1,300 k-points) on 16 vCPUs (AMD EPYC), summing to 3.9 min.", "r²SCAN relaxation in a fixed cell, 3 runs (spin-polarised, cell with vacuum): from 88 s (48 atoms, 36 k-points, 5 steps) to 6.7 min (96 atoms, 28 k-points, 7 steps) on 16 vCPUs (AMD EPYC), summing to 11 min.", "r²SCAN single point, 6 runs (spin-polarised): from 72 s (16 atoms, 1,260 k-points) to 6.0 min (96 atoms, 50 k-points, cell with vacuum) on 16 vCPUs, summing to 15 min.", "Together these used 9.7 vCPU-hours.", "These runs were for 5 cuts of its faces together."]}}